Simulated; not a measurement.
{"formula": "AlN", "crystal": "AlN", "space_group": "P6_3mc", "property": "how much a point defect lowers the lattice thermal conductivity", "of": {"defect": "Si on N's site", "site": "2b (0.3333, 0.6667, 0.3833)", "charge": -1, "unpaired_electrons": 0, "guest's_distance_from_that_site_in_r²SCAN_Å": 0.0, "masses_amu": {"Si": 28.1, "N": 14.0}, "1e20_per_cm3_as_percent_of_the_atoms": 0.1}, "series": ["Defects on N's site in AlN, at a charge of −1, as scatterers of heat", "Si on N's site in AlN, at each charge, as a scatterer of heat", "Si on N's site in different crystals, at a charge of −1, as a scatterer of heat"], "method": {"programs": "VASP 6.6.1 for the forces, phono3py 4.13 for three-phonon scattering and the Boltzmann equation, FourPhonon 1.3 for four-phonon scattering, and our own scripts for the sum over the three lowest branches, isotope scattering (by Tamura's formula), relaxations, force constants and T-matrix", "steps": ["The defect's spin and starting structure were taken from a separate search of ours in VASP, among several structures. By that search's energies in r²SCAN, set against HSE06's band edges, this is its stable charge for Fermi levels from 3.06 to 5.6 eV above the valence-band top, in a gap of 5.6 eV.", "It was relaxed in r²SCAN in supercells of 72 and 192 sites, and from r²SCAN's structure in HSE06 and in PBEsol in 72, each at that method's own lattice constants, in a uniform background charge. Since one k-point can distort a defect in the small supercell, r²SCAN relaxed it there with 3 symmetric ones, and the force that one alone then leaves was taken out of the other two methods' relaxations. Its distances and stretching constants are given for the large supercell in r²SCAN, and for the small one in the other two.", "In each of those, force constants were calculated for the guest and its first neighbours, and for any far-moved or spin-bearing atoms and their neighbours, by moves of ±0.02 Å, with symmetry used for equivalent atoms. In r²SCAN's small supercell that was done for the nearest 18 atoms, out to about the second neighbours, and every method takes the outer ones' part from there. HSE06 and PBEsol take the change from the small supercell to the large one from r²SCAN. Further out, to about 9 Å, the change in the force constants comes from the defect's strain and the pure crystal's third-order constants.", "Each phonon's rate of scattering is the T-matrix's, which holds to all orders for one defect in an endless crystal (after Mingo and others, 2010). It's averaged over the defect's orientations, multiplied by the concentration, and added to the phonon's other rates. A rate that is given for a frequency is a weighted mean over the phonons within about 12% of it, each scaled to it as the fourth power (or within about 20% and as the square, for the pure crystal's). So near a sharp resonance it can be far from the rate at that very frequency. Mass and bonds interfere, so their separate parts don't add up to the whole. A resonance here is a frequency at which one scattering channel's phase shift rises through an odd multiple of π/2, where that channel scatters as strongly as it can. It may be sharp or very broad, and is counted only if the shift goes on by at least 0.1π before it falls back. The shifts are found with the crystal's spectrum smoothed over about 0.2% of its highest frequency, so a resonance that needs a sharper feature of that spectrum, such as a flat band's edge, isn't counted. In 200 tests on coarser grids of frequencies and wavevectors, 96% gave the same result within 3%. In the others the lowest resonance moved by up to 60%, or was found on only one grid.", "The pure crystal was relaxed in each method, at 0 K and with no thermal expansion. HSE06's was relaxed in r²SCAN with the hybrid's change in the forces and stress added, as found in a supercell of 72 atoms.", "Its harmonic force constants come from moving each atom by ±0.02 Å, in r²SCAN in a supercell of 192 atoms. HSE06's and PBEsol's are those, plus the method's own difference from r²SCAN in 72 atoms. Each supercell has one k-point, away from Γ, and a cutoff of 420 eV. The dipoles' long-range part has VASP's Born charges in PBEsol, and the electronic permittivity in r²SCAN from our DFT code. It's multiplied by 1.01 in HSE06 and 0.92 in PBEsol, as fitted to their distant force constants.", "Its third- and fourth-order constants were fitted to the forces in small, randomly shaken supercells, in r²SCAN and in PBEsol. HSE06 has no fit of its own. It takes r²SCAN's, with the third order multiplied by 0.99, the ratio of the two methods' cubic forces in one shaken supercell.", "The conductivity is the lattice's alone, with three-phonon, four-phonon and natural isotope scattering, and is a mean over directions unless one is named. Relaxation times were summed over a mesh of 10,625 wavevectors, except in the three lowest branches, which our own script summed over 6,000 distinct ones that crowd towards Γ. There the three- and four-phonon rates are interpolated, with the three-phonon ones near Γ calculated on meshes two and four times as fine. For longer waves than were calculated, both are taken to fall as the square of the frequency. What the full solution of the Boltzmann equation adds to the relaxation times' result was taken from a mesh of 2,025 wavevectors, and the tunnelling between branches was added."], "known_error": "This method missed our pass mark against measurements at 300 K. For 11 impurities that give few free carriers, r²SCAN's added thermal resistivity is typically off by a factor of 1.6, either way, where the mark was 1.5. The worst three are off by 2.5 to 3, and the conductivity itself typically by 22%. Of 21 pairs of their samples that differ clearly, 15 are in the right order. A twelfth impurity gave no result. It's much worse for dopants that give free carriers. For five in Si, 3C-SiC and GaN, the measured added resistivity is typically four times r²SCAN's, and can be far more, probably because the carriers' own scattering is left out. So these values aren't those of a crystal with that many free carriers. The change in the force constants is cut off beyond the nearest atoms, in every method alike. Against r²SCAN's own forces for a frozen sound wave, on ten dopants, that put the bonds' part of the scattering off by about 10% in the middle of the acoustic band, and by a typical factor of 1.5 (2.7 at worst) at the lowest frequencies tested, either way. Against published calculations of 12 defects, r²SCAN's added resistivity is within 40% for nine. For three shallow dopants it's about two to four times smaller than theirs, which we haven't explained."}, "results": {"r²SCAN": {"mean_conductivity_at_300_K_without_free_carriers_W_per_m_K": {"pure": 339, "1e17 per cm³": 338, "1e18 per cm³": 329, "1e19 per cm³": 271, "1e20 per cm³": 140, "1e21 per cm³": 47.8}, "defects_per_cm3_that_lower_it_by": {"a tenth": 3.9e+18, "half": 6.1e+19}, "with_1e20_defects_per_cm3": {"fall_at_300_K_percent": 59, "added_thermal_resistivity_at_300_K_m_K_per_kW": 4.2, "conductivity_at_300_K_with_part_of_the_scattering_W_per_m_K": {"the change of mass alone": 301, "the change of the bonds alone": 150}, "other_conductivities_W_per_m_K": {"across c, at 300 K": {"pure": 347, "with_defects": 140}, "along c, at 300 K": {"pure": 324, "with_defects": 140}, "at 200 K": {"pure": 724, "with_defects": 203}, "at 400 K": {"pure": 219, "with_defects": 110}, "at 600 K": {"pure": 129, "with_defects": 78.6}, "with boundaries that limit free paths to 20 nm, at 300 K": {"pure": 36.8, "with_defects": 26.7}, "with boundaries that limit free paths to 100 nm, at 300 K": {"pure": 103, "with_defects": 52.7}, "with boundaries that limit free paths to 1000 nm, at 300 K": {"pure": 227, "with_defects": 87.0}}, "below_which_half_of_the_heat_is_carried_by_relaxation_times_at_300_K": {"frequency_THz": {"pure": 5.4}, "free_path_nm": {"pure": 280}}, "mean_scattering_rates_of_phonons_at_300_K_per_ns": {"2 THz": {"by_the_defects": 0.98, "by_their_mass_alone": 0.031, "by_their_bonds_alone": 0.84, "in_the_pure_crystal": 3.2}, "3 THz": {"by_the_defects": 7.6, "by_their_mass_alone": 0.17, "by_their_bonds_alone": 5.5, "in_the_pure_crystal": 7.0}, "4 THz": {"by_the_defects": 54, "by_their_mass_alone": 0.58, "by_their_bonds_alone": 27, "in_the_pure_crystal": 13}, "6 THz": {"by_the_defects": 180, "by_their_mass_alone": 4.3, "by_their_bonds_alone": 210, "in_the_pure_crystal": 32}, "8 THz": {"by_the_defects": 150, "by_their_mass_alone": 15, "by_their_bonds_alone": 150, "in_the_pure_crystal": 63}, "12 THz": {"by_the_defects": 130, "by_their_mass_alone": 8.7, "by_their_bonds_alone": 130, "in_the_pure_crystal": 150}}}, "lowest_resonance": {"frequency_THz": 5.0}, "the_guest's_neighbours": [{"to": "3 Al", "distance_Å": 2.18, "stretching_constant_eV_per_Å2": 15.5}, {"to": "1 Al", "distance_Å": 2.23, "stretching_constant_eV_per_Å2": 12.9}], "N's_neighbours_in_the_pure_crystal": [{"to": "3 Al", "distance_Å": 1.89, "stretching_constant_eV_per_Å2": 9.0}, {"to": "1 Al", "distance_Å": 1.9, "stretching_constant_eV_per_Å2": 8.2}], "principal_stiffnesses_against_moving_that_atom_alone_eV_per_Å2": {"Si": [22.9, 24.6, 24.6], "N in the pure crystal": [21.3, 22.4, 22.4]}}, "HSE06": {"mean_conductivity_at_300_K_without_free_carriers_W_per_m_K": {"pure": 334, "1e17 per cm³": 333, "1e18 per cm³": 324, "1e19 per cm³": 266, "1e20 per cm³": 137, "1e21 per cm³": 46.4}, "defects_per_cm3_that_lower_it_by": {"a tenth": 3.8e+18, "half": 5.9e+19}, "with_1e20_defects_per_cm3": {"fall_at_300_K_percent": 59, "added_thermal_resistivity_at_300_K_m_K_per_kW": 4.3, "conductivity_at_300_K_with_part_of_the_scattering_W_per_m_K": {"the change of mass alone": 298, "the change of the bonds alone": 146}, "other_conductivities_W_per_m_K": {"across c, at 300 K": {"pure": 342, "with_defects": 137}, "along c, at 300 K": {"pure": 320, "with_defects": 138}, "at 200 K": {"pure": 712, "with_defects": 196}, "at 400 K": {"pure": 216, "with_defects": 108}, "at 600 K": {"pure": 127, "with_defects": 77.4}, "with boundaries that limit free paths to 20 nm, at 300 K": {"pure": 36.8, "with_defects": 26.6}, "with boundaries that limit free paths to 100 nm, at 300 K": {"pure": 102, "with_defects": 52.4}, "with boundaries that limit free paths to 1000 nm, at 300 K": {"pure": 224, "with_defects": 85.6}}, "below_which_half_of_the_heat_is_carried_by_relaxation_times_at_300_K": {"frequency_THz": {"pure": 5.3}, "free_path_nm": {"pure": 280}}, "mean_scattering_rates_of_phonons_at_300_K_per_ns": {"2 THz": {"by_the_defects": 1.1, "by_their_mass_alone": 0.032, "by_their_bonds_alone": 0.96, "in_the_pure_crystal": 3.3}, "3 THz": {"by_the_defects": 8.7, "by_their_mass_alone": 0.17, "by_their_bonds_alone": 6.3, "in_the_pure_crystal": 7.1}, "4 THz": {"by_the_defects": 65, "by_their_mass_alone": 0.59, "by_their_bonds_alone": 31, "in_the_pure_crystal": 14}, "6 THz": {"by_the_defects": 170, "by_their_mass_alone": 4.4, "by_their_bonds_alone": 210, "in_the_pure_crystal": 32}, "8 THz": {"by_the_defects": 150, "by_their_mass_alone": 14, "by_their_bonds_alone": 150, "in_the_pure_crystal": 65}, "12 THz": {"by_the_defects": 130, "by_their_mass_alone": 8.4, "by_their_bonds_alone": 120, "in_the_pure_crystal": 150}}}, "lowest_resonance": {"frequency_THz": 5.0}, "the_guest's_neighbours": [{"to": "3 Al", "distance_Å": 2.17, "stretching_constant_eV_per_Å2": 16.1}, {"to": "1 Al", "distance_Å": 2.22, "stretching_constant_eV_per_Å2": 12.8}], "N's_neighbours_in_the_pure_crystal": [{"to": "3 Al", "distance_Å": 1.89, "stretching_constant_eV_per_Å2": 8.8}, {"to": "1 Al", "distance_Å": 1.9, "stretching_constant_eV_per_Å2": 7.9}], "principal_stiffnesses_against_moving_that_atom_alone_eV_per_Å2": {"Si": [22.8, 24.0, 24.0], "N in the pure crystal": [21.2, 22.4, 22.4]}}, "PBEsol": {"mean_conductivity_at_300_K_without_free_carriers_W_per_m_K": {"pure": 308, "1e17 per cm³": 307, "1e18 per cm³": 297, "1e19 per cm³": 240, "1e20 per cm³": 119, "1e21 per cm³": 39.2}, "defects_per_cm3_that_lower_it_by": {"a tenth": 3.4e+18, "half": 5.2e+19}, "with_1e20_defects_per_cm3": {"fall_at_300_K_percent": 61, "added_thermal_resistivity_at_300_K_m_K_per_kW": 5.1, "conductivity_at_300_K_with_part_of_the_scattering_W_per_m_K": {"the change of mass alone": 274, "the change of the bonds alone": 126}, "other_conductivities_W_per_m_K": {"across c, at 300 K": {"pure": 314, "with_defects": 118}, "along c, at 300 K": {"pure": 297, "with_defects": 122}, "at 200 K": {"pure": 644, "with_defects": 165}, "at 400 K": {"pure": 201, "with_defects": 95.4}, "at 600 K": {"pure": 118, "with_defects": 69.3}, "with boundaries that limit free paths to 20 nm, at 300 K": {"pure": 35.5, "with_defects": 25.4}, "with boundaries that limit free paths to 100 nm, at 300 K": {"pure": 97.6, "with_defects": 49.0}, "with boundaries that limit free paths to 1000 nm, at 300 K": {"pure": 211, "with_defects": 77.7}}, "below_which_half_of_the_heat_is_carried_by_relaxation_times_at_300_K": {"frequency_THz": {"pure": 5.2}, "free_path_nm": {"pure": 260}}, "mean_scattering_rates_of_phonons_at_300_K_per_ns": {"2 THz": {"by_the_defects": 1.7, "by_their_mass_alone": 0.037, "by_their_bonds_alone": 1.4, "in_the_pure_crystal": 3.7}, "3 THz": {"by_the_defects": 15, "by_their_mass_alone": 0.2, "by_their_bonds_alone": 10, "in_the_pure_crystal": 7.8}, "4 THz": {"by_the_defects": 150, "by_their_mass_alone": 0.71, "by_their_bonds_alone": 61, "in_the_pure_crystal": 15}, "6 THz": {"by_the_defects": 130, "by_their_mass_alone": 6.0, "by_their_bonds_alone": 170, "in_the_pure_crystal": 36}, "8 THz": {"by_the_defects": 150, "by_their_mass_alone": 12, "by_their_bonds_alone": 150, "in_the_pure_crystal": 70}, "12 THz": {"by_the_defects": 120, "by_their_mass_alone": 8.8, "by_their_bonds_alone": 110, "in_the_pure_crystal": 180}}}, "lowest_resonance": {"frequency_THz": 4.6}, "the_guest's_neighbours": [{"to": "3 Al", "distance_Å": 2.18, "stretching_constant_eV_per_Å2": 15.3}, {"to": "1 Al", "distance_Å": 2.23, "stretching_constant_eV_per_Å2": 12.1}], "N's_neighbours_in_the_pure_crystal": [{"to": "3 Al", "distance_Å": 1.89, "stretching_constant_eV_per_Å2": 8.8}, {"to": "1 Al", "distance_Å": 1.9, "stretching_constant_eV_per_Å2": 7.9}], "principal_stiffnesses_against_moving_that_atom_alone_eV_per_Å2": {"Si": [21.1, 22.3, 22.3], "N in the pure crystal": [19.9, 21.1, 21.1]}}}, "agreement": "At 300 K, 1e20 of these defects per cm³ lower the mean conductivity by 59% in r²SCAN, 59% in HSE06 and 61% in PBEsol. So the methods roughly agree on the added resistivity, whose largest value is 1.23 times the smallest. Beside that of the N that it replaces, the guest's mean stiffness is 9% higher in r²SCAN, 8% higher in HSE06 and 6% higher in PBEsol. In every method the change of the bonds alone scatters more than that of mass. The lowest resonance is at 5.0 THz in r²SCAN, 5.0 THz in HSE06 and 4.6 THz in PBEsol.", "structure": {"host": {"cell_in_Å": {"r²SCAN": {"a": 3.105, "c": 4.976}, "HSE06": {"a": 3.104, "c": 4.975}, "PBEsol": {"a": 3.113, "c": 4.982}}, "sites_in_r²SCAN": [["Al", "2b", 0.3333, 0.6667, 0.0017], ["N", "2b", 0.3333, 0.6667, 0.3833]], "starting_structure": "a measured one from the Crystallography Open Database"}, "the_guest's_place_in_r²SCAN_as_fractions_of_the_cell": [0.333, 0.666, 0.383], "nearby_atoms_in_r²SCAN_in_Å_from_the_guest_with_x_along_a_and_y_in_the_plane_of_a_and_b": [["Si", 0.0, 0.0, 0.0], ["Al", 1.79, -1.03, 0.7], ["Al", 0.0, 2.07, 0.7], ["Al", -1.79, -1.03, 0.7], ["Al", 0.0, 0.0, -2.23], ["Al", 0.0, 0.0, 2.9], ["N", 1.64, -0.95, 2.59], ["N", 1.61, -0.93, -2.62], ["N", -1.59, 2.79, 0.0], ["N", 0.0, 1.9, 2.59], ["N", 0.0, 1.86, -2.62], ["N", 1.62, -2.77, 0.0], ["N", 3.21, -0.01, 0.0], ["N", 1.59, 2.79, 0.0], ["N", -3.21, -0.01, 0.0], ["N", -1.64, -0.95, 2.59], ["N", -1.61, -0.93, -2.62], ["N", -1.62, -2.77, 0.0]]}, "notes": {"on all the methods": ["These values are for this defect alone, spread at random, with no clusters or precipitates. The higher concentrations may be far more than the crystal can dissolve.", "A charged defect comes with free carriers or with other defects that balance its charge, and their own scattering is left out, as is any heat that carriers conduct. For a shallow dopant, the free carriers can scatter more than the dopant does.", "The charge's pull on the ions is included only within the supercell. In 16 tests in r²SCAN, carrying it on to 11 Å by Coulomb's law typically raised the added resistivity by about 10% (from −4 to +21%), so it's probably a little low here, unless other charges screen that pull. The rates at the lowest frequencies typically rose by half, and at most nearly threefold, while some others fell. In 56 more tests it moved the lowest resonance by over 10% in about a tenth, and at most by a factor of two.", "Spin–orbit coupling is left out.", "In r²SCAN, the added resistivity at 1e20 per cm³ changes by 2% without the finest mesh of wavevectors, by relaxation times, and by 17% if the second neighbours' own force constants come from the strain alone. So the change in the bonds reaches far, and some of it probably lies beyond the atoms that were moved.", "The pure crystal's own force constants and scattering rates were calculated once beforehand, in 203 core-hours, which the runs below leave out.", "VASP prints its BRMIX warning once in a charged cell's first, rough run, since that starts from neutral atoms' density. That one is harmless."]}, "run_times": ["r²SCAN relaxation in VASP, 2 runs (72 to 192 atoms): 394 to 961 s each on 32 vCPUs (AMD EPYC, Intel Xeon).", "r²SCAN relaxation in VASP (72 atoms): 57 s on 16 vCPUs (AMD EPYC).", "r²SCAN force constants in VASP (72 atoms): 1,892 s on 16 vCPUs (AMD EPYC).", "the change in the force constants, and the supercell's stability, 4 runs: 1 to 2 s each on 4 vCPUs (AMD EPYC, Intel Xeon).", "r²SCAN force constants in VASP, 2 runs (192 atoms): 854 to 2,349 s each on 32 vCPUs (AMD EPYC).", "the T-matrix, and the Boltzmann equation in phono3py, 3 runs: 189 to 285 s each on 16 vCPUs (AMD EPYC).", "the scattering's phase shifts, for any resonances, 3 runs: 69 to 92 s each on 16 vCPUs (AMD EPYC, Intel Xeon).", "HSE06 relaxation in VASP (72 atoms): 345 s on 16 vCPUs (Intel Xeon).", "HSE06 force constants in VASP (72 atoms): 1,594 s on 16 vCPUs (AMD EPYC).", "PBEsol relaxation in VASP (72 atoms): 89 s on 16 vCPUs (AMD EPYC).", "PBEsol force constants in VASP (72 atoms): 362 s on 16 vCPUs (AMD EPYC)."]}